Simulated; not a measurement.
{"material": "amorphous SiO₂/largely crystalline HfO₂ with an oxide layer of 50% Sn and 50% Sr", "family": "dipole layers between amorphous silica and largely crystalline hafnia", "design": {"dopant": "Sr", "codopant": "Sn", "share": 50}, "added_cations_1e14_per_cm2": {"Sn": 3.63, "Sr": 3.63}, "method": "Learned potentials made this structure. NEP89 quenched the two films, and PET-MAD relaxed them, and then, with every mass set to 25 u, melted the middle of the stack at 5000 K, held it at 3200 K for 4.5 ps, cooled it to 1400 K in 9 ps and then to 100 K, and relaxed it. r²SCAN at 500 eV (PAW, Γ point, dipole correction) then relaxed it for up to 12 steps, towards 0.12 eV/Å. Atoms tagged 0 stayed where the potentials put them, and those tagged 2 moved as one body. The undoped stacks' and crystalline oxides' values were calculated beforehand in the DFT code, with the same PAW files. A threshold shift is the vacuum step of a blank, which is the same stack with a layer of HfO₂, less this stack's.", "check_against_measurements": "This method missed its check: for six elements, differences between mean shifts were 0.32 V off, where 0.25 was allowed and predicting no change gives 0.44. That supports a large change's direction, and not its size. The other quantities are unchecked. No measured shift was compared for Sn. Measured with Sr alone, in other stacks: the most negative of five caps of unknown dose (Kirsch et al., Applied Physics Letters, 2008), whose shifts were 0.25 to 0.6 V in size (Sivasubramani et al., VLSI Symposium 2007).", "limits": "There is no silicon channel, gate metal or fixed charge, and the layer was put at the interface by hand. The potentials have no explicit long-range electrostatics. PET-MAD's energies favour large dipoles more than r²SCAN's do, so it probably exaggerates differences between layers. The slab's free faces can set its gap. The melt's height is fixed by an assumed volume for each oxide, which the added thickness mostly repeats.", "note": "This is one small glass. Its step scatters from glass to glass by 0.6 to 1.2 V, depending on the layer, so only the mean of many is a prediction. A state's shares are as the DFT code divides it among the atoms, and another division would give other shares.", "zero_of_the_shifts": "The blank only adds HfO₂ to HfO₂, which should shift nothing, yet its vacuum step lies 0.26 ± 0.05 V from that of the stack with no layer, for an unknown cause. So the zero of these shifts is unsure by about that much, and those from the blank were mostly more negative than the measured ones.", "threshold_shift_of_all_cells_V": {"mean": -0.624, "standard_error": 0.077, "cells": 123, "mean_from_the_stack_with_no_layer": -0.378}, "r2SCAN": {"vacuum_step_hafnia_less_silica_eV": -0.105, "slab_gap_eV": 2.883, "highest_filled_state_shares": {"Si": 0.0, "O": 0.95, "Hf": 0.05, "Sn": 0.0, "Sr": 0.0}, "lowest_empty_state_shares": {"Si": 0.08, "O": 0.58, "Hf": 0.01, "Sn": 0.32, "Sr": 0.02}, "threshold_shift_V": -1.268, "largest_force_left_eV_per_angstrom": 0.103, "dopants": {"Sn": {"effective_coordination_number": 4.79, "oxygen_bond_angstrom": 2.018, "share_of_its_oxygens_on_Si": 0.43, "share_of_its_oxygens_on_Hf": 0.62}, "Sr": {"effective_coordination_number": 5.94, "oxygen_bond_angstrom": 2.584, "share_of_its_oxygens_on_Si": 0.48, "share_of_its_oxygens_on_Hf": 0.7}}, "Si_O_Si_bridges": 40, "oxygens_on_one_Si": 16, "O_O_bonds": 0}, "structure_from_the_learned_potentials": {"cell_angstrom": [10.5, 10.5, 29.0], "elements": "Si Si Si O Si O Si O O O O Si Si Si Si O O Si O Si Si O O Si O Si O O Si O O Si O Si O Si Si O Si Si Si O O O O O O O O Si O O O O Si O O O O O O O O O O O O O O O O O O Hf Hf O O O O O O O O O Hf O O O O O O O O Hf O O O Hf O Hf O O Hf O Hf Hf Hf O O O Hf O O Hf Hf O O Hf O O Hf Hf O O O Hf Hf O O Hf Hf O Hf O O O O Hf Hf O O Hf O O O O Sn Sn Sn O Sr O Sn O O O Sr O O O O Sr Sr O", "tags": "10111100011101110101110110100110100001000111000001010100100100000101011121111211211122212221211122121122112222222211222211212111121121211212122111111111111111111111", "positions_angstrom": [[2.868, 7.148, 11.074], [4.583, 10.281, 6.143], [5.483, 6.057, 11.216], [8.999, 10.169, 12.121], [5.941, 7.144, 13.932], [8.199, 3.814, 10.162], [7.96, 3.932, 8.529], [3.571, 0.845, 5.386], [2.392, 4.998, 7.648], [2.002, 3.597, 13.427], [5.881, 6.782, 9.788], [7.624, 3.72, 15.368], [2.43, 1.911, 5.902], [2.069, 0.49, 11.238], [4.863, 3.019, 10.508], [3.142, 0.755, 9.967], [4.439, 0.126, 7.746], [1.92, 3.334, 11.815], [9.932, 1.533, 7.402], [0.262, 5.743, 11.694], [8.763, 0.669, 13.349], [4.053, 6.359, 11.912], [4.771, 2.489, 8.924], [9.71, 10.107, 10.684], [5.893, 2.024, 11.321], [3.667, 1.329, 8.548], [3.095, 6.229, 9.726], [2.744, 3.464, 5.474], [8.448, 7.494, 6.7], [5.6, 8.708, 13.451], [3.255, 8.633, 10.778], [3.612, 7.319, 6.43], [1.421, 6.904, 11.802], [7.721, 10.218, 5.962], [0.664, 5.128, 5.782], [2.115, 6.365, 8.479], [6.062, 6.389, 8.169], [9.849, 0.388, 14.533], [2.249, 4.91, 6.023], [8.604, 1.15, 8.255], [9.87, 1.815, 5.798], [5.682, 4.434, 10.9], [9.299, 8.654, 10.196], [9.497, 6.243, 10.745], [9.361, 3.34, 5.461], [0.924, 1.578, 5.333], [7.606, 2.42, 8.071], [9.434, 7.773, 7.978], [8.337, 8.736, 5.66], [9.805, 7.306, 9.505], [4.711, 6.505, 7.309], [3.454, 3.282, 11.225], [7.852, 10.403, 7.575], [6.588, 9.927, 16.536], [9.651, 4.77, 6.204], [9.295, 4.494, 7.777], [0.728, 6.682, 9.153], [6.132, 10.405, 5.617], [3.072, 6.178, 5.374], [10.27, 5.299, 13.162], [4.128, 8.732, 5.844], [7.008, 7.414, 7.394], [8.808, 6.131, 5.87], [6.715, 4.896, 8.158], [2.352, 7.602, 7.44], [4.71, 6.46, 14.773], [8.712, 0.802, 5.218], [0.816, 10.099, 10.721], [2.51, 1.845, 7.53], [9.03, 0.772, 9.763], [6.427, 6.415, 12.483], [1.032, 4.443, 11.056], [8.687, 1.752, 23.708], [3.146, 7.052, 19.664], [8.494, 0.058, 16.04], [9.977, 8.993, 19.748], [4.504, 10.303, 18.086], [8.657, 3.503, 21.754], [0.824, 2.644, 15.869], [7.375, 0.242, 14.122], [1.003, 8.738, 23.781], [4.272, 3.858, 17.802], [3.891, 8.994, 15.549], [2.091, 8.793, 19.469], [4.812, 5.24, 22.238], [8.691, 8.744, 23.717], [8.654, 10.492, 21.762], [9.868, 6.55, 17.661], [5.932, 3.494, 21.941], [3.442, 1.745, 23.72], [8.66, 7.002, 21.752], [7.0, 4.416, 19.058], [0.687, 6.997, 21.952], [5.684, 5.306, 18.032], [8.924, 4.79, 15.512], [4.652, 8.55, 20.07], [3.443, 8.736, 23.708], [7.401, 6.994, 23.334], [4.104, 1.8, 19.995], [10.067, 5.248, 22.239], [9.693, 3.65, 18.049], [1.949, 5.59, 15.497], [7.396, 3.498, 23.334], [3.408, 6.974, 21.76], [0.523, 5.148, 18.708], [3.336, 3.704, 19.62], [10.067, 8.743, 22.251], [3.402, 10.497, 21.763], [3.403, 3.485, 21.754], [3.441, 5.231, 23.714], [10.068, 1.746, 22.246], [1.0, 1.746, 23.776], [0.998, 5.246, 23.772], [7.399, 10.496, 23.342], [5.739, 8.755, 18.266], [2.072, 5.335, 20.079], [0.68, 3.496, 21.955], [2.152, 10.492, 23.351], [6.252, 8.741, 23.766], [0.681, 10.493, 21.968], [8.526, 3.376, 19.69], [2.982, 7.323, 16.162], [6.246, 5.245, 23.763], [9.799, 5.09, 20.185], [8.688, 5.252, 23.705], [0.619, 4.372, 14.758], [8.708, 0.096, 19.666], [7.211, 9.415, 19.246], [9.179, 8.692, 16.534], [2.151, 6.988, 23.345], [0.377, 8.391, 18.0], [4.548, 1.368, 15.111], [4.811, 1.745, 22.244], [6.816, 6.993, 17.575], [6.249, 1.751, 23.767], [6.4, 4.355, 16.265], [1.476, 8.653, 16.307], [4.819, 8.74, 22.241], [0.446, 2.038, 17.755], [5.926, 10.495, 21.957], [1.798, 0.695, 18.235], [2.151, 3.492, 23.343], [5.933, 6.99, 21.943], [1.674, 3.427, 18.556], [6.919, 3.787, 13.809], [7.92, 2.219, 15.926], [7.44, 3.257, 11.916], [5.413, 10.126, 14.901], [8.384, 6.799, 16.348], [4.26, 7.062, 17.823], [5.028, 9.912, 11.379], [1.277, 1.908, 11.469], [3.162, 0.001, 19.54], [9.503, 0.527, 17.704], [4.622, 5.362, 19.958], [2.901, 0.168, 12.559], [2.077, 0.267, 14.96], [7.45, 1.707, 19.379], [7.328, 7.242, 14.76], [8.842, 2.172, 12.749], [1.746, 6.784, 18.065], [5.759, 1.846, 17.665], [4.283, 3.945, 14.788], [9.982, 1.777, 20.096]]}, "structure_after_r2SCAN": {"cell_angstrom": [10.5, 10.5, 29.0], "elements": "Si Si Si O Si O Si O O O O Si Si Si Si O O Si O Si Si O O Si O Si O O Si O O Si O Si O Si Si O Si Si Si O O O O O O O O Si O O O O Si O O O O O O O O O O O O O O O O O O Hf Hf O O O O O O O O O Hf O O O O O O O O Hf O O O Hf O Hf O O Hf O Hf Hf Hf O O O Hf O O Hf Hf O O Hf O O Hf Hf O O O Hf Hf O O Hf Hf O Hf O O O O Hf Hf O O Hf O O O O Sn Sn Sn O Sr O Sn O O O Sr O O O O Sr Sr O", "tags": "10111100011101110101110110100110100001000111000001010100100100000101011121111211211122212221211122121122112222222211222211212111121121211212122111111111111111111111", "positions_angstrom": [[2.885, 7.124, 11.126], [4.583, 10.281, 6.143], [5.451, 6.141, 11.191], [9.053, 10.223, 12.088], [6.069, 7.604, 13.775], [8.256, 3.894, 10.11], [7.96, 3.932, 8.529], [3.571, 0.845, 5.386], [2.392, 4.998, 7.648], [2.142, 3.94, 13.334], [5.828, 6.826, 9.743], [7.816, 4.225, 15.178], [2.43, 1.911, 5.902], [2.168, 0.636, 11.312], [4.925, 3.092, 10.478], [3.142, 0.772, 9.954], [4.439, 0.126, 7.746], [2.005, 3.5, 11.78], [9.932, 1.533, 7.402], [0.248, 5.758, 11.57], [8.91, 0.928, 13.135], [3.993, 6.181, 11.925], [4.771, 2.489, 8.924], [9.829, 10.17, 10.689], [5.977, 2.118, 11.271], [3.667, 1.329, 8.548], [3.1, 6.305, 9.714], [2.744, 3.464, 5.474], [8.448, 7.494, 6.7], [5.788, 9.162, 13.296], [3.394, 8.587, 10.954], [3.612, 7.319, 6.43], [1.384, 6.943, 11.739], [7.721, 10.218, 5.962], [0.664, 5.128, 5.782], [2.115, 6.365, 8.479], [6.062, 6.389, 8.169], [9.997, 0.795, 14.326], [2.249, 4.91, 6.023], [8.604, 1.15, 8.255], [9.87, 1.815, 5.798], [5.75, 4.521, 10.894], [9.533, 8.708, 10.172], [9.454, 6.273, 10.678], [9.361, 3.34, 5.461], [0.924, 1.578, 5.333], [7.606, 2.42, 8.071], [9.434, 7.773, 7.978], [8.337, 8.736, 5.66], [9.84, 7.322, 9.478], [4.711, 6.505, 7.309], [3.499, 3.372, 11.121], [7.852, 10.403, 7.575], [6.773, 10.463, 16.257], [9.651, 4.77, 6.204], [9.295, 4.494, 7.777], [0.7, 6.596, 9.095], [6.132, 10.405, 5.617], [3.072, 6.178, 5.374], [10.234, 5.287, 13.002], [4.128, 8.732, 5.844], [7.008, 7.414, 7.394], [8.808, 6.131, 5.87], [6.715, 4.896, 8.158], [2.352, 7.602, 7.44], [4.83, 6.99, 14.651], [8.712, 0.802, 5.218], [0.923, 10.228, 10.821], [2.51, 1.845, 7.53], [9.086, 0.773, 9.737], [6.372, 6.796, 12.331], [1.079, 4.504, 10.918], [8.936, 2.41, 23.355], [3.339, 7.706, 19.344], [8.674, 0.622, 15.84], [10.202, 9.573, 19.499], [4.762, 10.937, 17.754], [8.906, 4.161, 21.401], [0.954, 3.057, 15.693], [7.498, 0.747, 13.927], [1.251, 9.396, 23.429], [4.428, 4.511, 17.44], [4.082, 9.549, 15.382], [2.308, 9.447, 19.116], [5.06, 5.898, 21.885], [8.939, 9.403, 23.365], [8.903, 11.15, 21.409], [10.087, 7.141, 17.34], [6.18, 4.152, 21.589], [3.69, 2.403, 23.367], [8.909, 7.661, 21.4], [7.185, 5.002, 18.724], [0.936, 7.655, 21.6], [5.86, 5.925, 17.719], [9.095, 5.297, 15.341], [4.85, 9.24, 19.733], [3.691, 9.394, 23.355], [7.65, 7.652, 22.982], [4.394, 2.448, 19.65], [10.316, 5.907, 21.886], [9.931, 4.266, 17.723], [2.058, 6.066, 15.308], [7.644, 4.156, 22.981], [3.657, 7.632, 21.407], [0.768, 5.758, 18.371], [3.562, 4.337, 19.294], [10.316, 9.402, 21.898], [3.65, 11.155, 21.41], [3.651, 4.143, 21.402], [3.689, 5.89, 23.361], [10.316, 2.404, 21.894], [1.249, 2.405, 23.424], [1.246, 5.904, 23.419], [7.647, 11.154, 22.989], [5.954, 9.353, 17.92], [2.304, 5.972, 19.741], [0.928, 4.154, 21.603], [2.401, 11.15, 22.999], [6.5, 9.4, 23.413], [0.929, 11.152, 21.615], [8.747, 4.035, 19.337], [3.114, 7.877, 15.917], [6.495, 5.903, 23.411], [10.03, 5.73, 19.831], [8.936, 5.911, 23.352], [0.741, 4.757, 14.668], [8.922, 0.665, 19.355], [7.444, 9.992, 18.91], [9.308, 9.211, 16.23], [2.399, 7.646, 22.992], [0.512, 9.027, 17.679], [4.74, 1.935, 14.864], [5.059, 2.404, 21.891], [7.018, 7.572, 17.266], [6.497, 2.409, 23.414], [6.567, 4.88, 15.994], [1.615, 9.228, 15.989], [5.067, 9.398, 21.889], [0.655, 2.569, 17.649], [6.175, 11.153, 21.605], [2.138, 1.342, 17.931], [2.4, 4.15, 22.99], [6.182, 7.648, 21.59], [1.901, 4.027, 18.272], [7.15, 4.172, 13.622], [8.132, 2.738, 15.763], [7.51, 3.398, 11.845], [5.556, 10.673, 14.656], [8.58, 7.321, 16.07], [4.463, 7.682, 17.538], [5.134, 10.01, 11.176], [1.378, 2.033, 11.606], [3.463, 0.603, 19.231], [9.884, 0.892, 17.437], [4.852, 5.998, 19.618], [3.127, 0.341, 12.537], [2.265, 0.852, 14.893], [7.762, 2.309, 18.952], [7.523, 7.595, 14.462], [9.031, 2.335, 12.373], [1.946, 7.432, 17.752], [5.95, 2.484, 17.385], [4.362, 4.471, 14.645], [10.255, 2.4, 19.708]]}, "run_times": ["melt and quench of 2 cells with the learned potential PET-MAD, 64 runs (164 atoms): 2,154 to 6,388 s each on 4 vCPUs (AMD EPYC, Intel Xeon).", "r²SCAN relaxation, 127 runs (164 atoms): 113 to 1,072 s each on 16 vCPUs (AMD EPYC, Intel Xeon).", "HSE06 single point, 3 runs (164 atoms): 432 to 1,224 s each on 16 vCPUs (AMD EPYC, Intel Xeon)."]}